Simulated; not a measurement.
{"kind": "a ferroelectric domain wall in a random alloy", "material": "Hf₀.₉₁₇Y₀.₀₄₂Nb₀.₀₄₂O₂", "phase": "the polar orthorhombic phase (Pca2₁), with its long axis a, its polar and spacer layers of oxygen stacked along b, and its polar axis c. Its non-polar parent is taken as the cubic fluorite", "condition": "on its own relaxed lattice", "wall": "180° wall on (010), with the tetragonal pattern kept and the polar layers in register", "domains": "B is A under the operation (−a,b,−c) about a cation's site of the cubic fluorite. The tetragonal pattern is the oxygen columns' alternating shift along a.", "route": "As the wall moves, each oxygen stays within its own tetrahedron of cations.", "method": "Plane-wave PAW DFT at 0 K, with no applied field and no zero-point energy, in the DFT code, whose builds are named with the runs below. The main method is r²SCAN+rVV10, on whose forces the structures were relaxed. The periodic cell has 216 sites and two walls, and is 45 Å long. It holds one random arrangement (number 1), with the guests spread evenly over the planes, and its lattice is the single domain's, relaxed in the host's shape. The wall's energy is the mean of four walls, from two cells in which the domains have changed places, so that the alloy's local preference for either domain cancels. One wall was then put at four places, 5.0 Å apart, which climbing elastic bands join. The learned potential PET-MAD proposed starts and steps. It relaxed 6 shaken copies of each single domain, 11 of each place of the wall and several starting paths for each band, and DFT tried the lowest. A copy of a single domain in which a row had reversed wasn't counted, though in a rich alloy one can be lower. The values in r²SCAN, PBEsol, LDA and HSE06 are single points on the main method's structures, stretched as each one's lattice of the pure host is, which tend to agree better than separate relaxations would. At this wall the LDA can favour the form halfway through a step, where it usually has no point. So its barriers, which count from a band's ends, can lie far under its highest climbs, as they did by 21 to 69% in three alloys that are rich in Zr. In a rich alloy the pure host's stretch leaves the other methods under stress. The DFT code's energies are on a shifted 2×2×1 k-mesh, at a cutoff of 540 eV (510 in HSE06). Its search for lower electronic states was on for each of those points, which were closed shells, without spin. No mean is given in the LDA.", "numerical_checks": "One arrangement in a small cell is only a sample. Along one series of AlScN the wall's energy strayed from a smooth trend by up to about 20%. Barriers hold only for the cell that is named, since in AlN eight lone defects' effects on one changed by 100% of their mean size, on average, in a cell of twice the area.", "series": ["The 180° wall on (010), with the tetragonal pattern kept and the polar layers in register, moving so that each oxygen stays within its own tetrahedron of cations, in HfO₂ alloyed with Y and Nb in the ratio 1:1, in arrangement 1, changing the share of its Hf that is replaced", "The 180° wall on (010), with the tetragonal pattern kept and the polar layers in register, moving so that each oxygen stays within its own tetrahedron of cations, in HfO₂ with about 8% of its Hf replaced, in arrangement 1, changing the guests"], "lab_check": "No measured wall energy, barrier or binding energy was found for HfO₂ or ZrO₂, so these values are unchecked. Of the first twelve 180° walls calculated in Hf₀.₅Zr₀.₅O₂, the main method's lowest is the one that is locally Pbca, which is the one that has been imaged (PMC8814215). That is a weak test, since earlier calculations agree. A preprint's line scans find more La at two of HfO₂'s walls than in the domains (arXiv:2603.15041), and our mark, set beforehand, was that La paired with a vacancy binds by over 0.05 eV at more than half of the walls. It does so at four of the six that were calculated, one of them by only 0.07 eV, and the other two give no binding, since the vacancy hops. That too is weak, as it tests only a sign, and our rule for telling a hop was settled after those runs.", "doubts": ["Some of these results are doubtful; see the notes after them."], "wall_energy_mJ_per_m2": {"r²SCAN+rVV10": 385, "r²SCAN": 344, "PBEsol": 356, "LDA": 412, "HSE06": 317}, "mean_barrier_of_the_three_steps_in_both_directions_mJ_per_m2": {"r²SCAN+rVV10": 90, "r²SCAN": 83, "PBEsol": 86, "HSE06": 80}, "agreement": "The methods agree on the sign of the wall's energy, and span 23% of the largest value. The methods agree on the sign of the mean barrier to one step of the wall, and span 11% of the largest value.", "frame": "The wall lies in the xy plane, with the domain A above it and B below, and a step moves it upwards, so that B grows. From the non-polar parent, A's cations are shifted against its anions towards +x, and B's towards −x, and at a 90° wall both towards +z as well. A row is a line of atoms along x.", "steps": [{"band": 1, "cations_beside_the_oxygens_that_move": {"Hf": 15, "Y": 1}, "barrier_upwards_and_downwards_eV": {"r²SCAN+rVV10": [0.453, 0.345], "r²SCAN": [0.433, 0.276], "PBEsol": [0.417, 0.357], "LDA": [0.428, 0.485], "HSE06": [0.402, 0.28]}}, {"band": 2, "cations_beside_the_oxygens_that_move": {"Hf": 7, "Y": 1}, "barrier_upwards_and_downwards_eV": {"r²SCAN+rVV10": [0.125, 0.124], "r²SCAN": [0.09, 0.129], "PBEsol": [0.139, 0.104], "LDA": [0.201, 0.073], "HSE06": [0.105, 0.099]}}, {"band": 3, "cations_beside_the_oxygens_that_move": {"Hf": 7, "Nb": 1}, "barrier_upwards_and_downwards_eV": {"r²SCAN+rVV10": [0.404, 0.338], "r²SCAN": [0.39, 0.343], "PBEsol": [0.374, 0.312], "LDA": [0.389, 0.295], "HSE06": [0.365, 0.338]}}], "in_r²SCAN+rVV10": {"lattice_Å": {"a": 5.238, "b": 5.028, "c": 5.052}, "shift_between_the_domains_as_a_share_of_the_pure_host's": 0.995, "wall's_area_in_the_cell_Å2": 52.9, "pure_host's_wall_energy_mJ_per_m2": 420, "bonds_and_charges": {"about": "An ion's neighbours are the counter-ions within 1.27 times the mean of its three shortest bonds.", "in_a_single_domain": {"O": {"least_and_most_Bader_charge": [-1.38, -1.25]}, "Hf": {"ions_by_number_of_neighbours": {"7": 66}, "shortest_mean_longest_bond_Å": [1.976, 2.146, 2.327], "least_and_most_Bader_charge": [2.72, 2.74]}, "Y": {"ions_by_number_of_neighbours": {"7": 3}, "shortest_mean_longest_bond_Å": [2.157, 2.27, 2.341], "least_and_most_Bader_charge": [2.25, 2.25]}, "Nb": {"ions_by_number_of_neighbours": {"7": 3}, "shortest_mean_longest_bond_Å": [1.891, 2.07, 2.221], "least_and_most_Bader_charge": [2.88, 2.89]}}, "within_2.9_Å_of_the_walls": {"O": {"least_and_most_Bader_charge": [-1.4, -1.27]}, "Hf": {"ions_by_number_of_neighbours": {"6": 3, "7": 9, "8": 3}, "shortest_mean_longest_bond_Å": [1.965, 2.162, 2.576], "least_and_most_Bader_charge": [2.71, 2.74]}, "Nb": {"ions_by_number_of_neighbours": {"6": 1}, "shortest_mean_longest_bond_Å": [1.895, 2.009, 2.156], "least_and_most_Bader_charge": [2.88, 2.88]}}}}, "gap_on_the_k-mesh,_which_misses_Γ,_in_a_single_domain_and_with_the_walls_eV": {"r²SCAN+rVV10": [3.16, 3.3], "HSE06": [4.15, 4.32]}, "structure_in_r²SCAN+rVV10": {"about": "The atoms within 2.9 Å of the plane where the domains were joined, in Å.", "cell": [[5.052, 5.238, 0.0], [-5.052, 5.238, 0.0], [-0.029, -0.167, 45.483]], "atoms": ["O 1.849 1.823 -2.879", "O -0.689 5.915 -2.861", "O 1.822 4.425 -2.262", "O 4.353 3.301 -2.265", "O 1.831 7.035 -2.856", "O -0.693 0.689 -2.882", "O -3.250 4.395 -2.302", "O -0.693 3.302 -2.251", "Hf 0.097 -0.171 -1.206", "Hf 2.618 2.678 -1.188", "Hf 0.114 5.075 -1.182", "Hf -2.430 2.681 -1.187", "O 1.488 1.024 -0.224", "O -1.067 6.727 -0.125", "O 1.253 3.627 0.064", "O 3.752 4.148 0.002", "O 1.461 6.283 -0.133", "O -1.072 1.480 -0.111", "O -3.800 3.642 0.057", "O -1.281 4.146 0.023", "Hf -0.066 2.608 1.282", "Hf -2.562 5.212 1.277", "Hf -0.042 7.824 1.282", "Hf 2.501 5.190 1.308", "O 1.156 1.425 2.382", "O -1.281 6.263 2.497", "O 1.172 4.202 2.518", "O 3.809 3.726 2.440", "O 1.209 6.776 2.514", "O -1.361 1.065 2.569", "O -3.782 4.149 2.545", "O -1.337 3.618 2.478"]}, "notes_on_the_results": {"doubts": ["As those two cells relaxed, 2 of their 36 rows moved by over a third of a reversal, so the walls aren't all flat."]}, "run_times": ["r²SCAN+rVV10 relaxation of the unit cell, with starts or steps proposed by the learned potential PET-MAD, and its Berry phases (12 atoms): 73 s on 8 vCPUs (AMD EPYC).", "r²SCAN+rVV10 relaxations and elastic bands of a clean wall in the DFT code, with starts or steps proposed by the learned potential PET-MAD (108 atoms): 2,751 s on 8 vCPUs (AMD EPYC).", "r²SCAN+rVV10 single points, with a search for lower electronic states (108 atoms): 905 s on 8 vCPUs (AMD EPYC).", "r²SCAN+rVV10 relaxations of the alloy's two single domains, in the DFT code, with starts or steps proposed by the learned potential PET-MAD (216 atoms): 1,046 s on 16 vCPUs (AMD EPYC).", "r²SCAN+rVV10 relaxations of the alloy with the wall at one place, in the DFT code, with starts or steps proposed by the learned potential PET-MAD, 5 runs (216 atoms): 350 to 713 s each on 16 vCPUs (AMD EPYC, Intel Xeon).", "r²SCAN+rVV10 elastic bands of one step of the wall, in the DFT code, with starts or steps proposed by the learned potential PET-MAD, 3 runs (216 atoms): 3,602 to 6,592 s each on 16 vCPUs (Intel Xeon).", "r²SCAN+rVV10 single points, with a search for lower electronic states (216 atoms): 8,959 s on 16 vCPUs (Intel Xeon).", "r²SCAN relaxation of the unit cell, with starts or steps proposed by the learned potential PET-MAD, and its Berry phases (12 atoms): 61 s on 8 vCPUs (AMD EPYC).", "r²SCAN single points, with a search for lower electronic states (216 atoms): 4,543 s on 16 vCPUs (AMD EPYC).", "PBEsol relaxation of the unit cell, with starts or steps proposed by the learned potential PET-MAD, and its Berry phases (12 atoms): 63 s on 8 vCPUs (AMD EPYC).", "PBEsol single points, with a search for lower electronic states (216 atoms): 3,559 s on 16 vCPUs (Intel Xeon).", "LDA relaxation of the unit cell, with starts or steps proposed by the learned potential PET-MAD, and its Berry phases (12 atoms): 55 s on 8 vCPUs (AMD EPYC).", "LDA single points, with a search for lower electronic states (216 atoms): 949 s on 16 vCPUs (AMD EPYC).", "HSE06 relaxation of the unit cell, with starts or steps proposed by the learned potential PET-MAD (12 atoms): 63 s on 8 vCPUs (AMD EPYC).", "HSE06 single points, with a search for lower electronic states (216 atoms): 328 s on one H100."]}